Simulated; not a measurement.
{"formula": "PdPtTe4", "space_group": "P2/m", "property": "relaxed structure and formation energy", "method": {"name": "r²SCAN+rVV10", "program": "our DFT code", "known_error": "On layered crystals in our tests, it missed measured formation enthalpies by 0.08 eV per atom and volumes by 1.9% on average. Its competing phases and elements may have used one too. Put on one zero, their energies agreed within 0.13 meV per atom in nine of ten, but about one magnetic run in fifty ended in another state."}, "notes": ["A learned potential took the relaxation's first steps, and DFT finished it. No distortion of lower symmetry was looked for, except any that an order of spins or orbitals brings, so the crystal may be unstable against one.", "The values with spin–orbit coupling rest on a further run, with no atom moved. All the others leave it out. In our tests on six compounds, our DFT code and VASP differed by 0.01 eV per atom on average in the coupling's effect on the formation energy.", "The hull is built from a list of measured and predicted phases of these elements, in the same method. Most of those were relaxed by a learned potential and then loosely by DFT, which in a few left the potential's cell as it was.", "In our tests the cohesive energies of 22 transition metals missed by 0.4 eV per atom on average, and a compound carries its elements' errors in proportion.", "The states at the Fermi level are averaged over about 0.1 eV.", "A label such as Te1 counts that element's sites, in the structure's order.", "The formation energy is relative to fcc Pd (ferromagnetic in r²SCAN+rVV10, unlike the real metal; the moments lower that metal by about 10 meV per Pd atom), fcc Pt and trigonal Te.", "Our list of phases has no other structure of this formula, so none was compared."], "structure": {"cell": {"a": 5.217, "b": 4.045, "c": 7.021, "beta": 90.24}, "sites": [["Pd", "1a", 0, 0, 0], ["Pt", "1f", 0, 0.5, 0.5], ["Te", "2m", 0.2665, 0, 0.3395], ["Te", "2n", 0.2575, 0.5, 0.8327]], "relaxed_in": "r²SCAN+rVV10", "before_relaxation": {"source": "a calculated one from the Alexandria database", "space_group": "P2/m", "cell": {"a": 5.269, "b": 4.091, "c": 7.098, "beta": 90.14}, "sites": [["Pd", "1a", 0, 0, 0], ["Pt", "1f", 0, 0.5, 0.5], ["Te", "2m", 0.2637, 0, 0.3376], ["Te", "2n", 0.2559, 0.5, 0.8314]]}}, "values": {"formation_energy_eV_per_atom": -0.387, "energy_above_hull_meV_per_atom": 1, "cohesive_energy_eV_per_atom": 3.82, "band_gap_eV": 0.0, "states_at_fermi_level_per_eV_per_atom": 0.46, "unenhanced_sommerfeld_coefficient_mJ_per_K2_per_mol_of_atoms": 1.08, "density_g_per_cm3": 9.1, "volume_Å3_per_atom": 24.69, "magnetic_order": "none", "formation_energy_with_spin_orbit_eV_per_atom": -0.371, "band_gap_with_spin_orbit_eV": 0.0, "states_at_fermi_level_with_spin_orbit_per_eV_per_atom": 0.47, "dimensions_of_bonding": 2, "is_polar": false, "nearest_neighbours_Å": {"Pt–Te": 2.69, "Pd–Te": 2.7}, "neighbours": {"Pd": "6 Te (4 at 2.70 and 2 at 2.75 Å) [PdTe₆ octahedron, angles 83 to 97°]", "Pt": "6 Te (2 at 2.69 and 4 at 2.70 Å) [PtTe₆ octahedron, angles 83 to 97°]", "Te1": "2 Pt at 2.70 Å and 1 Pd at 2.75 Å", "Te2": "1 Pt at 2.69 Å and 2 Pd at 2.70 Å"}, "lowest_mixture_of_other_formulas": [{"formula": "PdPt2Te6", "space_group": "P-31m", "share_of_atoms": 0.75, "formation_energy_eV_per_atom": -0.401, "structure_is_from": "Alexandria"}, {"formula": "PdTe2", "space_group": "P-3m1", "share_of_atoms": 0.25, "formation_energy_eV_per_atom": -0.349, "structure_is_from": "the Materials Project"}], "energy_above_that_mixture_meV_per_atom": 1}, "notes_on_the_results": {"notes": ["Through its 6 Te, Pd shares edges with 2 Pd and 4 Pt. Through its 6 Te, Pt shares edges with 4 Pd and 2 Pt.", "The strongest bonds, judged by their lengths, form layers, and the shortest contact between those is Te–Te at 3.31 Å.", "The relaxed crystal is itself among the listed phases, one from Alexandria.", "No lower state came from starting with parallel or opposed spins."]}, "run_times": {"relaxation_and_ground_state": ["The learned potential PET-MAD, first guess at the structure, which DFT may not use (6 atoms): 15 s on 4 vCPUs (Intel Xeon).", "Our DFT code, r²SCAN+rVV10 single point, 5 runs (6 atoms): from 12 s (224 k-points, light settings) to 14 s (256 k-points, light settings) on 4 vCPUs (AMD EPYC), summing to 65 s.", "Our DFT code, r²SCAN+rVV10 single point, 8 runs (spin-polarised, light settings): from 7 s (6 atoms, 224 k-points) to 19 s (12 atoms, 112 k-points) on 16 vCPUs (AMD EPYC), summing to 1.7 min.", "Our DFT code, r²SCAN+rVV10 relaxation, 2 runs (6 atoms): 17 s (240 k-points, 8 steps) and 28 s (600 k-points, 7 steps) on 16 vCPUs (AMD EPYC).", "Our DFT code, r²SCAN+rVV10 single point with band energies (6 atoms, 280 k-points, bands at 395 k-points): 14 s on 16 vCPUs (AMD EPYC).", "Our DFT code, r²SCAN+rVV10 single point with density of states (6 atoms, 120 k-points, 960-point k-mesh for the density of states): 10 s on 16 vCPUs (AMD EPYC).", "Our DFT code, r²SCAN+rVV10+SOC single point with density of states (6 atoms, 120 k-points, 960-point k-mesh for the density of states): 33 s on 16 vCPUs (AMD EPYC).", "Together these used 59 vCPU-minutes."]}}